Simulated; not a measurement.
{"formula": "Sc6AlSn", "space_group": "P4/mmm", "property": "magnetic ground state among collinear orders", "method": {"name": "r²SCAN", "program": "dft", "known_error": "On metals with no moment on V to Ni or in an f shell in our tests, it told rightly whether a magnet has a net moment or is an antiferromagnet in 4 of 7, gave moments to 7 of 18 that have no magnetic order, and made weak magnets' moments several times too large. Its competing phases and elements may have used any of our builds. Put on one zero, their energies agreed within 0.13 meV per atom in nine of ten, but about one magnetic run in fifty ended in another state."}, "notes": ["The moments are spins alone, and a site's is that within a sphere whose radius is about 0.4 of its atom's shortest bond.", "A label such as Sc1 counts that element's sites, in the structure's order.", "The values with spin–orbit coupling rest on a further run, with no atom moved and the spins started along c. All the others leave it out.", "The polarisation is averaged over about 0.1 eV.", "r²SCAN can give a metal moments that are too large, or that the real one lacks, and can choose the wrong order."], "caution": "Some of these results are doubtful; see the notes after them.", "structure": {"cell": {"a": 4.477, "c": 8.977}, "sites": [["Sc", "1a", 0, 0, 0], ["Sc", "1b", 0, 0, 0.5], ["Sc", "4i", 0, 0.5, 0.2447], ["Al", "1c", 0.5, 0.5, 0], ["Sn", "1d", 0.5, 0.5, 0.5]], "relaxed_in": "r²SCAN", "starting_structure": "a calculated one from the Alexandria database"}, "values": {"magnetic_order": "ferromagnetic", "kind_of_order_is_decided_in_this_method": true, "net_moment_μB_per_formula_unit": 4.42, "magnetisation_T": 0.29, "site_moments_μB": {"Sc1": 0.5, "Sc2": 0.58, "Sc3": 0.53, "Al": -0.06, "Sn": -0.07}, "spin_polarisation_at_fermi_level_percent": 61, "with_spin_orbit": {"sizes_of_spin_moments_μB": {"Sc": 0.53}, "net_spin_moment_μB_per_formula_unit": 4.39}, "without_it_on_the_same_k_points": {"sizes_of_spin_moments_μB": {"Sc": 0.53}, "net_spin_moment_μB_per_formula_unit": 4.39}, "list_of_orders": [{"order": "parallel spins", "energy_meV_per_magnetic_atom": 0}, {"order": "parallel spins (0.2 to 0.7 μB on Sc)", "energy_meV_per_magnetic_atom": 24}, {"order": "no moments", "energy_meV_per_magnetic_atom": 61}]}, "ground_state": {"method": "r²SCAN", "program": "dft", "energy_above_hull_meV_per_atom": 25}, "notes_on_the_results": {"notes": ["By their coarse meshes of k-points, the list's energies can be several meV off.", "This is the lowest state found from 16 collinear starts. The list's distances and energies, per Sc, are from rougher runs with fewer k-points, on the structure relaxed from parallel spins. With the two compared states relaxed and with the full k-points, the best other state lies 61 meV per Sc higher."]}}